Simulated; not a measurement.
{"formula": "Na2Se", "space_group": "Fm-3m", "property": "relaxed structure and ground state", "method": {"name": "revPBE+D3", "program": "dft", "in_general": "The crystal is relaxed with density functional theory in a plane-wave PAW code, using revPBE+D3, with spin. That is revPBE, a GGA functional, with the D3(BJ) correction for dispersion forces. DFT starts from a learned potential's guess (PET-MAD or PET-OMat) where that lies near the starting structure, and from the starting structure too where the guess goes far. A few collinear magnetic orders are tried wherever a moment survives, and the relaxation keeps the starting symmetry unless such an order lowers it. All this is at 0 K, for perfectly ordered crystals, without zero-point energy, spin–orbit coupling or a Hubbard U."}, "values": {"volume_Å3_per_atom": 24.82, "density_g_per_cm3": 2.79, "formation_energy_eV_per_atom": -1.108, "band_gap_eV": 2.4, "least_direct_gap_eV": 2.4, "magnetic_order": "none"}, "structure": {"cell": {"a": 6.679}, "sites": [["Na", "8c", 0.25, 0.25, 0.25], ["Se", "4a", 0, 0, 0]], "relaxed_in": "revPBE+D3", "starting_structure": "a measured one from the Crystallography Open Database", "before_relaxation": {"space_group": "Fm-3m", "cell": {"a": 6.809}, "sites": [["Na", "8c", 0.25, 0.25, 0.25], ["Se", "4a", 0, 0, 0]]}}, "measured": ["Measured at an unlisted temperature: a = 6.809 Å (Zintl et al., Zeitschrift für Elektrochemie und angewandte physikalische Chemie 40, 588, 1934; COD 1011378). Cells that old were often given in kX units, and so may be 0.2% too short. The relaxed volume is 5.6% smaller."], "notes_on_the_results": {"notes": ["Relaxed Na₂Se: space group Fm-3m, 3 atoms in the primitive cell, 24.82 Å³ per atom, 2.79 g/cm³", "Neighbours: Na has 4 Se at 2.89 Å [NaSe₄ tetrahedron]. Se has 8 Na at 2.89 Å [SeNa₈ cube]. The shortest Na–Na distance is 3.34 Å.", "Formation energy: −1.108 eV per atom, from bcc Na (space group Im-3m) and trigonal Se (space group P3_121).", "Magnetism: no moments survive from a start with parallel spins.", "Band gap (revPBE+D3): 2.40 eV, direct, at Γ."]}, "run_times": {"this_calculation": ["revPBE+D3 single point, 2 runs (3 atoms): 2 s (5×5×5 k-mesh, spin-polarised) and 2 s (8×8×8 k-mesh) on 4 vCPUs (Intel Xeon).", "revPBE+D3 relaxation (3 atoms, 5×5×5 k-mesh, 4 steps): 4 s on 4 vCPUs (Intel Xeon).", "revPBE+D3 single point with band energies, 2 runs (3 atoms, 5×5×5 k-mesh): 2 s (bands at 47 k-points) and 2 s (bands at 9 k-points) on 4 vCPUs (Intel Xeon).", "s-dftd3, D3 dispersion energies at several volumes (3 atoms): 1 s on 4 vCPUs (AMD EPYC).", "Together these used 52 vCPU-seconds."]}}